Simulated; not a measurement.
{"property": "core-level binding energies and their shifts (XPS)", "surface": "β-Si₃N₄(0001) with 6.0 NH₂ and 6.0 NH per nm²", "species": "What this step leaves on the surface.", "step": "Co-reactant's ligand exchange, on β-Si₃N₄(0001) with 6.0 NH₂ and 6.0 NH per nm²: first HfCl₄ binds at N–H and loses Cl as HCl; then NH₃ replaces the grafted group's Cl with NH₂, releasing HCl; and in this step NH₃ replaces the grafted group's Cl with NH₂, releasing HCl", "equation": "N–HfCl₂(NH₂)* + NH₃ → N–HfCl(NH₂)₂* + HCl", "notation": "A star marks what is bound to the surface. The atoms before a grafted atom count the surface's hydrogens that its ligands have taken, and it may be bonded to more.", "molecules": ["HfCl₄, hafnium tetrachloride", "NH₃, ammonia", "HCl, hydrogen chloride"], "structure_from": "r²SCAN+rVV10 in our DFT code relaxed it, after a search with a learned potential. In that functional the step's energy is +1.32 eV, where a negative one is downhill. That doesn't show that the step occurs, and the product may have lower forms.", "series": ["Core levels after a step on β-Si₃N₄(0001) with 6.0 NH₂ and 6.0 NH per nm²: first MCl₄ binds at N–H and loses Cl as HCl; then NH₃ replaces the grafted group's Cl with NH₂, releasing HCl; and in this step NH₃ replaces the grafted group's Cl with NH₂, releasing HCl, changing the central atom M", "Core levels after a step on β-Si₃N₄(0001) with 6.0 NH₂ and 6.0 NH per nm²: first HfL₄ binds at N–H and loses L as HL; then NH₃ replaces the grafted group's L with NH₂, releasing HL; and in this step NH₃ replaces the grafted group's L with NH₂, releasing HL, changing the ligand L", "Core levels after a step on β-Si₃N₄(0001) with 6.0 NH₂ and 6.0 NH per nm²: NH₃ replaces one Cl of grafted HfCl₄ after another, changing the number of ligands already replaced"], "slab": "The slab was cut from the bulk crystal, with five atomic planes. Its lowest layers are held at the bulk's places, and their cut bonds are capped with H. Its top was annealed with the learned potential PET-MAD-S 1.6, and r²SCAN+rVV10 then chose among several forms. Here its cell has 45 Si, 71 N, 48 H, Hf and Cl in all, on 1.50 nm², which makes 0.67 of the added species per nm². The crystal's own narrow channels run straight through the slab, to its held back.", "definition": "A binding energy is the energy that takes one electron out of that atom's core shell, with the other electrons relaxed and the nuclei held, as in the main line of an X-ray photoelectron spectrum (XPS). It counts from the clean face's vacuum level, with the substrate's own lines held where they are on the clean face, as spectra are aligned in practice. A measured spectrum counts from the sample's Fermi level, and so lies several eV lower, so it's the distances between the lines here, the substrate's included, that compare with one. A shift is this line less the other, so that a positive one is a higher binding energy. Its initial-state part is the change in the depth of the shell's Kohn–Sham level without a hole, and its final-state part is the rest, which is negative where the hole is better screened. Satellites, multiplets and vibrations are left out.", "method": "Plane-wave PAW DFT in VASP 6.6.1, in r²SCAN, HSE06 and PBEsol, all on that one structure, with a cutoff of 450 eV, real-space projectors, Gaussian smearing of 0.05 eV, the Γ point, and the Coulomb kernel cut off across the vacuum. The PAW files are Si_GW, N_GW, H, Hf_sv_GW and Cl_GW. Each energy is the difference of two self-consistent total energies, with and without the hole (ΔSCF). The hole is spherical and has no spin, and the rest of the core is frozen. The runs have no spin. The electron leaves the slab. Our own classical correction turns the thin slab, with a hole in every cell, into a thick solid with one hole. It treats the hole as a charge in a layered dielectric (after Komsa and Pasquarello, Phys. Rev. Lett. 110, 095505, 2013), whose permittivity is the slab's own answer to a field in r²SCAN. With a hole the bands' fillings are held, with few or no empty bands, so VASP's warnings of too few bands and of their order are expected. The energy is minimised until a step gains under 3 meV, or for at most 16 steps (twice, if those still gain over 30), in PBEsol from the ground state's orbitals, and then in each other functional from the last one's. That aims at the state which grows out of the ground state, though where the hole pulls an empty level down, electrons can drift into it. Charges are Bader's, from critic2, and count the hole's own. They're only a rough guide to a shift, since a hole makes its atom's basin swell, and the border between two atoms of one element moves easily. So a species' gain of Bader electrons overstates what the hole draws from the slab, most of all where its atom is bonded to the surface. A bond here is a distance within about 0.4 Å of the sum of two covalent radii.", "scale": "The calculation gives only differences, so each functional is made to match one measured line of each element, which no shift depends on: Hf 4f7/2 at 14.2 eV from the Fermi level in hafnium (as given by the X-Ray Data Booklet), with HSE06 made to match r²SCAN on HfCl4 gas instead; Cl 2p3/2 at 207.39 eV in HCl gas (as given by Beach, 1985); N 1s at 405.52 eV in NH3 gas (as given by Jana and Herbert, 2023); Si 2p3/2 at 107.1 eV in SiH4 gas (our estimate from the 107.3 eV that Ozaki et al., 2016 give for Si 2p, which we take for the doublet's centre). ", "known_errors": "Our lab check was on OH, water and small molecules on oxides, half of them on TiO₂. r²SCAN missed 14 measured shifts between two lines of one element in one sample by 0.30 eV on average, or 11% of their mean size (HSE06 by 0.31 eV and PBEsol by 0.29 eV), and by 1.1 at most, and had the right sign in 14 of the 14 of 0.2 eV or more. It missed 4 distances between lines of unlike elements by 0.34 eV on average, or 0.16% (HSE06 by 0.26 eV and PBEsol by 0.53 eV), and by 0.5 at most. That met our own marks. It had no case like this one, with such a species on this sort of substrate, so these values' errors may be larger. A transition metal's own line in a compound is less sure: r²SCAN missed 6 measured shifts of Ti, Cr, Fe and Co between gases by 0.45 eV on average, or 18% (HSE06 by 0.30 eV). The scale of Hf is set in a metallic crystal, and carries over to other materials less well. On such scales r²SCAN's binding energies of gases were off from measurements by -0.1 to +0.1 eV for Sn, -1.2 to -0.3 eV for Ti, -1.1 to -0.3 eV for Cr, +0.3 to +0.4 eV for Fe and +0.2 to +0.9 eV for Co (at most 0.3%), and no other element was tested. A distance between such a line and another element's has that error too, and shifts between like compounds should be surer. On the molecules by which we chose the PAW files, r²SCAN's shifts differed on average from those of all-electron PySCF, whose whole core relaxes, by 0.04 eV for Hf (2%; 3 molecules; 0.25 eV in the final-state part alone), 0.09 eV for Cl (3%; 7 molecules; 0.03 eV in the final-state part alone), 0.04 eV for N (1%; 8 molecules; 0.02 eV in the final-state part alone) and 0.18 eV for Si (7%; 6 molecules; 0.11 eV in the final-state part alone). In tests on a few insulators and semiconductors, a line moved by 0.03 eV on average and 0.16 at most with the holes twice as far apart, at the same coverage (21 holes, in PBEsol); by 0.03 eV on average and 0.10 at most with a thicker slab (9 holes, in PBEsol); by 0.01 eV on average and 0.08 at most with a finer k-mesh (15 holes, in PBEsol); by 0.03 eV on average and 0.13 at most with a cutoff of 600 eV and exact projectors (9 holes, in r²SCAN). Between our thin slabs of one compound, the distance of the substrate's own lines from each other varies by up to about 0.4 eV (0.7 in SrTiO₃). No shift of a surface species from a free molecule was checked against measurements, and such a one also has the error of the face's vacuum level. The lines are for this coverage, and include the field of the species in the other cells. In three PBEsol tests outside metals, a quarter of the coverage moved a line by 0.14 to 0.37 eV, or 14 to 27% of the species' change to the vacuum level. A line also depends on its structure: bonds 0.02 Å shorter moved one molecule's Hf 4f by 0.22 eV.", "substrate": {"about": "Its own lines are of a hole on one atom near the clean slab's middle, which is only 4 Å under its outermost atoms, moved by their initial-state shifts to the mean of that element's atoms there.", "binding_energy_eV": {"Si 2p3/2": {"r²SCAN": 104.67, "HSE06": 104.68, "PBEsol": 104.55}, "N 1s": {"r²SCAN": 400.42, "HSE06": 400.44, "PBEsol": 400.55}}, "standard_deviation_of_those_atoms'_levels_in_r²SCAN_eV": {"Si": 0.05, "N": 0.1}, "electronic_permittivity_in_the_slab's_middle_in_r²SCAN": 4.1, "change_of_the_vacuum_level_from_the_clean_face's_in_r²SCAN_eV": 1.0}, "lines": [{"line": "Hf 4f7/2", "atom": "Hf1", "which_is": "Hf in ClH4HfN2, bonded to 2 N and Cl, and to 4 N of the surface", "atoms_like_it_with_itself": 1, "bond_lengths_ang": {"N": [2.08, 2.13], "Cl": [2.56], "surface N": [2.15, 2.32, 2.55, 2.61]}, "height_over_the_clean_face's_outermost_heavy_atom_ang": 0.7, "binding_energy_eV": {"r²SCAN": 19.49, "HSE06": 19.43, "PBEsol": 19.12}, "shifts": [{"from": "free HfCl4's Hf bonded to 4 Cl", "eV": {"r²SCAN": -4.78, "HSE06": -4.84, "PBEsol": -4.77}, "initial-state_part_in_r²SCAN_eV": -3.55, "final-state_part_in_r²SCAN_eV": -1.23}], "in_r²SCAN": {"bader_charge_without_and_with_the_hole_e": [2.48, 2.5], "species'_gain_of_bader_electrons_with_the_hole": 0.51, "correction_for_the_hole's_images_already_included_eV": 2.18}}, {"line": "Cl 2p3/2", "atom": "Cl2", "which_is": "Cl in ClH4HfN2, bonded to Hf", "atoms_like_it_with_itself": 1, "bond_lengths_ang": {"Hf": [2.56]}, "hydrogen_bonds": ["accepted from N, 2.35 Å from the H"], "height_over_the_clean_face's_outermost_heavy_atom_ang": 2.5, "binding_energy_eV": {"r²SCAN": 201.66, "HSE06": 201.64, "PBEsol": 201.74}, "shifts": [{"from": "free HfCl4's Cl bonded to Hf", "eV": {"r²SCAN": -4.47, "HSE06": -4.51, "PBEsol": -4.39}, "initial-state_part_in_r²SCAN_eV": -3.5, "final-state_part_in_r²SCAN_eV": -0.97}], "in_r²SCAN": {"bader_charge_without_and_with_the_hole_e": [-0.76, 0.03], "species'_gain_of_bader_electrons_with_the_hole": 0.22, "correction_for_the_hole's_images_already_included_eV": 2.38}}, {"line": "N 1s", "atom": "N3", "which_is": "N in ClH4HfN2, bonded to 2 H and Hf", "atoms_like_it_with_itself": 2, "bond_lengths_ang": {"H": [1.01, 1.01], "Hf": [2.08]}, "height_over_the_clean_face's_outermost_heavy_atom_ang": 1.9, "binding_energy_eV": {"r²SCAN": 400.8, "HSE06": 400.8, "PBEsol": 400.89}, "shifts": [{"from": "the substrate's own line", "eV": {"r²SCAN": 0.38, "HSE06": 0.36, "PBEsol": 0.34}, "initial-state_part_in_r²SCAN_eV": -0.29, "final-state_part_in_r²SCAN_eV": 0.67}, {"from": "free NH3's N bonded to 3 H", "eV": {"r²SCAN": -4.72, "HSE06": -4.72, "PBEsol": -4.63}, "initial-state_part_in_r²SCAN_eV": -2.0, "final-state_part_in_r²SCAN_eV": -2.72}], "in_r²SCAN": {"bader_charge_without_and_with_the_hole_e": [-1.39, -1.28], "species'_gain_of_bader_electrons_with_the_hole": 0.21, "range_of_the_like_atoms'_initial-state_shifts_from_this_one_eV": [0.0, 0.25], "correction_for_the_hole's_images_already_included_eV": 2.32}}, {"line": "N 1s", "atom": "N4", "which_is": "surface N bonded to 2 H and Si, and to Hf of the species", "atoms_like_it_with_itself": 3, "bond_lengths_ang": {"H": [1.01, 1.01], "Si": [1.73], "species Hf": [2.55]}, "height_over_the_clean_face's_outermost_heavy_atom_ang": 0.1, "binding_energy_eV": {"r²SCAN": 402.1, "HSE06": 402.12, "PBEsol": 402.11}, "shifts": [{"from": "the substrate's own line", "eV": {"r²SCAN": 1.68, "HSE06": 1.68, "PBEsol": 1.55}, "initial-state_part_in_r²SCAN_eV": 0.97, "final-state_part_in_r²SCAN_eV": 0.71}], "in_r²SCAN": {"bader_charge_without_and_with_the_hole_e": [-1.65, -1.45], "range_of_the_like_atoms'_initial-state_shifts_from_this_one_eV": [-0.02, 0.3], "correction_for_the_hole's_images_already_included_eV": 2.11}}, {"line": "N 1s", "atom": "N5", "which_is": "surface N bonded to 2 Si, and to Hf of the species", "atoms_like_it_with_itself": 1, "bond_lengths_ang": {"Si": [1.69, 1.69], "species Hf": [2.15]}, "height_over_the_clean_face's_outermost_heavy_atom_ang": -1.5, "binding_energy_eV": {"r²SCAN": 399.61, "HSE06": 399.64, "PBEsol": 399.81}, "shifts": [{"from": "the substrate's own line", "eV": {"r²SCAN": -0.81, "HSE06": -0.8, "PBEsol": -0.75}, "initial-state_part_in_r²SCAN_eV": -0.7, "final-state_part_in_r²SCAN_eV": -0.11}], "in_r²SCAN": {"bader_charge_without_and_with_the_hole_e": [-2.16, -1.64], "correction_for_the_hole's_images_already_included_eV": 2.0}}], "agreement_of_the_functionals": {"shifts_whose_sign_they_agree_on": 6, "shifts_whose_sign_they_disagree_on": 0, "their_mean_span": "0.09 eV, or 3% of the shifts' mean size"}, "clean_face's_top_atoms'_binding_energies_in_r²SCAN_eV": ["N bonded to 2 H and Si, 0.0 Å deep: 402.16", "N bonded to H and 2 Si, 1.5 Å deep: 400.95", "N bonded to 3 Si, 1.2 Å deep: 400.59", "N bonded to 3 Si, 2.9 Å deep: 400.64"], "structure": {"about": "In Å, with z along the outward normal. The atoms with lines are numbered, and the rest of the species and the slab's nearest atoms follow.", "cell_ang": [[13.158, 0.0, 0.0], [-6.579, 11.395, 0.0], [0.0, 0.0, 22.0]], "atoms": ["Hf1 0.00 0.00 0.00", "Cl2 1.51 0.85 1.88", "N3 -0.10 -1.67 1.23", "N4 2.28 -0.99 -0.57", "N5 0.33 -0.16 -2.12", "N -1.61 1.29 0.55", "H -2.37 0.85 1.06", "H -1.30 2.05 1.16", "H 0.48 -1.74 2.05", "H -0.60 -2.54 1.12", "H 2.95 -0.60 0.08", "H 2.11 -1.97 -0.40", "Si -0.64 -0.11 -3.50", "Si 2.02 -0.31 -2.14", "H -2.22 -1.60 0.12", "H -3.27 2.32 -0.31", "N -1.85 -1.19 -0.74", "H 1.34 2.49 0.20", "H -0.02 3.09 -0.51", "H -2.50 -0.42 -0.96", "H 0.07 -4.24 -0.46", "N 0.73 2.42 -0.62", "H -1.75 3.06 -1.38", "N 2.72 1.25 -2.00", "H 4.86 -0.70 -1.40", "N 2.50 -1.15 -3.56", "N -1.70 1.27 -3.45", "N -1.70 -1.49 -3.55", "N 0.29 -0.14 -4.98", "H 3.41 -3.61 -1.44", "N 2.66 -3.57 -2.13", "N -4.21 2.56 -0.64", "Si 1.66 2.59 -2.10", "H -4.22 0.91 -1.41"]}, "run_times": ["the ground state of a slab in VASP, in PBEsol and then r²SCAN and then HSE06, with its answer to a field (166 atoms): 1,673 s on 16 vCPUs (Intel Xeon).", "a core hole of a slab in VASP, in PBEsol and then r²SCAN and then HSE06, 5 runs (166 atoms): 1,149 to 2,161 s each on 16 vCPUs (AMD EPYC)."]}